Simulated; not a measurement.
{"material": "amorphous HfAl₂O₅", "defect": "Zr in place of Hf", "method": "These results are calculated by density functional theory, in the hybrid HSE06 unless a key names another functional. The film is modelled by 6 periodic cells, with no surface, which were chosen from 8 for a low energy and a wide gap. First the learned potential PET-MAD-S 1.6 quenched them from the melt at about 70 K/ps, with springs to keep hot anions from pairing. r²SCAN then aged each by keeping whichever of over 100 local disturbances lowered it, and r²SCAN+rVV10 relaxed it to zero stress. Plain r²SCAN then relaxed its atoms once more. Each site is a random Hf atom of a cell. The film only relaxes about the defect, and isn't melted or annealed with it, so an impurity that was there during growth may be bonded otherwise. Our plane-wave PAW DFT code relaxed each charge at fixed volume and spin, first in r²SCAN (500 eV) from distorted starts and from the neighbouring charges' structures, and then in HSE06 (450 eV) from the best of those, at the k-point (¼, ¼, ¼), with Γ too for the band edges. Spin–orbit coupling and zero-point motion are left out. Charged cells have Kumagai and Oba's correction, and vertical levels that of Gake et al., both in our own code, with the film's dielectric constants from perturbation theory in r²SCAN, at Γ in one to three of its cells.", "known_error": "In our tests, mostly on vacancies, H and main-group guests in oxides and nitrides, a site's thermodynamic level in HSE06 moved by 0.05 eV in VASP at the same structures (root mean square), by 0.2 in a cell four times as large, and by 0.2 with 60% more starts, which moved a mean of six sites by 0.1. Most hardly moved, and a few by 1 eV or more. Those starts moved HSE06's vertical levels by 0.4 eV, and formation energies in both HSE06 and r²SCAN by 0.2, apart from two sites in Si₃N₄. Where we compared them, HSE06's gaps of such cells lay from about 1.5 eV under measured ones (SiO₂ and AlN) to about 1 over (Nb₂O₅), so whether a level near an edge is in a real film's gap isn't settled.", "check_against_measurements": "In HSE06, eleven vertical levels in amorphous oxides were 0.9 eV from measured absorption, photoemission and detrapping energies (root mean square), which misses our bar of 0.6, though an absorption also has the attraction that these leave out. The error in a change was 1.2 eV, against 2.1 for predicting none. HSE06's thermodynamic levels in two silicate glasses failed against redox potentials in melts: under 80% of pairs were in order, and changes were worse than predicting none. A melt compensates each charge and these cells don't, and the errors follow the defect's charge, by about 1 eV for each unit.", "definitions": "A level is the Fermi level at which two relaxed charges are equal in energy, whatever barrier lies between them. A vertical level keeps the atoms of its first charge, and has no attraction between electron and hole. Each method's edges are its own highest filled and lowest empty levels of the same cell with nothing added. They can be tail states, and they and the film's own traps can lie on the miscoordinated atoms that a fast quench leaves. U is the level at which a charge gains an electron less that at which it loses one. It is given only at sites where every carrier is on or beside the defect, and the spin on the Zr changes in both steps with no bond between anions made or broken, so its mean needn't be the difference of the mean levels. A carrier counts as spread if under about half of it lies in a sphere of 15 atoms' volume. So small a cell can't hold a shallow, hydrogen-like state. A state with no unpaired electron is spin-restricted. Each method has its own state of each charge, which is the lowest that it found, except that one with a spread carrier has to be 0.7 eV lower to count, and one with a carrier trapped elsewhere 0.5 eV. Charges that weren't tried can be lower, as the film itself can trap further carriers. A bond is any contact within 0.45 Å of the covalent radii's sum that no third atom bridges at over 80°. Formation energies have the Fermi level at the method's own valence edge, and exchange atoms with ω-Zr and hcp Hf. They leave out what the glass itself gained, where undoing the defect shows a gain. If the Zr held all the change, its formal valence would be the charge plus 4. An atom's spin or share is that in its Voronoi cell.", "charges_tried": ["+1", "0", "−1"], "site": "3 of 6", "place_angstrom": [4.58, 7.74, 7.24], "bonds_of_the_Hf_that_was_there_in_r2scan": "O at 1.98, O at 2.03, O at 2.07, O at 2.08, O at 2.13, O at 2.26 Å", "the_host_cells_atoms_by_number_of_bonds_in_r2scan": {"Al": {"4": 9, "5": 15, "6": 4}, "Hf": {"6": 4, "7": 8, "8": 2}, "O": {"2": 1, "3": 47, "4": 22}}, "structure_before_relaxing_made_from_the_r2scan_host": {"lattice_angstrom": [[10.481, 0.263, -0.038], [0.264, 10.59, -0.136], [-0.039, -0.135, 10.837]], "positions_angstrom": {"Al1": [2.54, 3.18, 4.39], "Al2": [7.61, 3.88, 3.61], "Al3": [4.09, 4.8, 6.17], "Al4": [2.14, 8.14, 10.09], "Al5": [4.67, 5.15, 3.28], "Al6": [9.76, 1.92, 10.57], "Al7": [1.59, 0.49, 8.94], "Al8": [3.72, 10.26, 3.5], "Al9": [9.7, 6.68, 6.04], "Al10": [6.31, 9.16, 2.06], "Al11": [3.95, 3.42, 10.56], "Al12": [9.69, 4.06, 1.84], "Al13": [10.24, 7.91, 8.89], "Al14": [7.59, 6.3, 1.47], "Al15": [4.96, 1.39, 8.42], "Al16": [0.6, 8.87, 3.81], "Al17": [2.54, 2.82, 7.79], "Al18": [7.03, 5.8, 5.54], "Al19": [2.71, 5.88, 8.88], "Al20": [3.35, 7.82, 2.44], "Al21": [9.65, 8.5, 0.91], "Al22": [8.26, 8.24, 3.76], "Al23": [1.1, 8.61, 6.72], "Al24": [0.82, 0.79, 4.53], "Al25": [1.73, 5.48, 1.15], "Al26": [1.81, 6.0, 4.28], "Al27": [3.59, 10.35, 6.35], "Al28": [10.05, 3.88, 5.13], "Hf29": [7.59, 8.49, 7.12], "Hf30": [4.67, 6.72, 10.85], "Hf31": [1.92, 1.95, 1.38], "Hf32": [9.55, 1.03, 7.12], "Hf33": [7.17, 3.52, 10.49], "Hf34": [7.5, 0.05, 9.79], "Hf35": [8.48, 0.85, 2.29], "Hf36": [7.74, 6.49, 9.3], "Hf37": [5.11, 1.92, 2.23], "Hf38": [4.42, 10.18, 0.06], "Hf39": [10.28, 4.29, 8.42], "Hf40": [7.05, 3.12, 7.06], "Hf41": [6.4, 0.3, 5.38], "O42": [5.92, 7.19, 5.9], "O43": [7.96, 4.56, 1.71], "O44": [9.86, 8.2, 7.03], "O45": [2.31, 8.97, 3.36], "O46": [3.54, 5.99, 7.27], "O47": [9.78, 6.16, 9.02], "O48": [5.51, 3.45, 0.78], "O49": [1.46, 7.47, 8.39], "O50": [1.8, 4.37, 8.51], "O51": [10.19, 2.38, 1.48], "O52": [0.83, 7.2, 5.14], "O53": [5.82, 8.59, 0.39], "O54": [3.98, 3.45, 3.28], "O55": [5.61, 10.54, 9.31], "O56": [8.08, 6.46, 7.06], "O57": [5.83, 0.27, 1.38], "O58": [9.23, 0.88, 9.25], "O59": [10.29, 5.06, 6.48], "O60": [0.83, 10.07, 7.77], "O61": [8.57, 6.69, 4.64], "O62": [2.51, 3.87, 0.84], "O63": [0.13, 5.12, 1.5], "O64": [9.0, 2.91, 7.6], "O65": [8.76, 10.03, 0.68], "O66": [7.3, 4.57, 8.74], "O67": [1.02, 1.2, 10.51], "O68": [7.99, 1.82, 0.42], "O69": [9.35, 3.62, 10.21], "O70": [10.23, 0.31, 3.19], "O71": [5.78, 4.56, 6.37], "O72": [2.15, 6.3, 10.61], "O73": [7.14, 7.6, 2.54], "O74": [0.38, 8.28, 10.57], "O75": [5.58, 1.7, 6.75], "O76": [7.02, 2.29, 3.01], "O77": [7.91, 10.47, 7.52], "O78": [7.94, 1.5, 5.73], "O79": [4.77, 8.89, 3.0], "O80": [2.9, 8.75, 6.54], "O81": [3.98, 2.82, 8.86], "O82": [4.47, 6.33, 1.99], "O83": [0.94, 2.09, 8.15], "O84": [2.09, 6.49, 2.61], "O85": [7.81, 9.14, 5.25], "O86": [3.59, 5.64, 4.64], "O87": [0.47, 9.8, 5.34], "O88": [3.74, 1.65, 11.16], "O89": [6.23, 7.64, 8.49], "O90": [0.09, 1.95, 5.62], "O91": [8.02, 4.15, 5.43], "O92": [2.73, 9.84, 9.73], "O93": [4.16, 5.06, 9.86], "O94": [9.83, 8.37, 2.75], "O95": [8.5, 8.55, 9.11], "O96": [3.12, 0.86, 7.83], "O97": [5.28, 9.72, 6.41], "O98": [4.96, 0.77, 4.01], "O99": [6.61, 2.11, 9.07], "O100": [3.21, 0.46, 2.07], "O101": [6.57, 5.88, 0.04], "O102": [3.09, 3.32, 6.12], "O103": [1.64, 2.03, 3.42], "O104": [3.3, 8.44, 0.77], "O105": [1.22, 4.37, 4.44], "O106": [2.6, 0.41, 5.05], "O107": [7.59, 10.04, 3.11], "O108": [8.67, 7.14, 0.4], "O109": [3.78, 7.56, 9.22], "O110": [6.33, 5.11, 3.8], "O111": [9.38, 3.67, 3.52], "Zr112": [4.58, 7.74, 7.24]}}, "gap_in_hse06_ev": 5.73, "gap_in_r2scan_ev": 4.53, "levels": [{"charges": "+1/0", "above_valence_edge_in_hse06_ev": 0.81, "below_conduction_edge_in_hse06_ev": 4.92, "above_valence_edge_in_r2scan_ev": 0.1, "notes_on_hse06": ["Here a carrier lies mainly on the film's atoms beyond the defect's first neighbours at charge +1, in a trap that the film has anyway or that the defect made."]}, {"charges": "0/−1", "above_valence_edge_in_hse06_ev": 5.26, "below_conduction_edge_in_hse06_ev": 0.47, "above_valence_edge_in_r2scan_ev": 4.32}], "vertical_levels": [{"from_charge": "−1", "to_charge": "0", "above_valence_edge_in_hse06_ev": 3.55, "below_conduction_edge_in_hse06_ev": 2.18}], "states_in_hse06": [{"charge": "+1", "unpaired_electrons": 1, "carriers": "some trapped elsewhere in the film", "lowest_of_the_charges_tried_at_fermi_levels": "below 0.81 eV", "formation_energy_in_r2scan_ev": 0.1, "correction_included_in_hse06_ev": 0.05, "bonds_of_the_added_Zr": "O at 1.98, O at 2.06, O at 2.08, O at 2.10, O at 2.17, O at 2.23 Å", "atoms_with_most_spin": [{"atom": "O93", "spin": 0.6, "from_the_added_atom_angstrom": 3.9, "bonds": "Al at 1.85, Al at 1.98, Hf at 2.10 Å"}, {"atom": "O72", "spin": 0.35, "from_the_added_atom_angstrom": 4.4, "bonds": "Al at 1.78, Al at 1.91, Al at 2.07, Hf at 2.50 Å"}], "other_minima": [{"uncorrected_energy_over_this_in_hse06_ev": 0.21, "unpaired_electrons": 1}], "unpaired_electrons_tried_in_either_method": [1], "starts": {"HSE06": 3, "r²SCAN": 8}, "largest_force_ev_per_angstrom": 0.008, "relaxed_positions_of_atoms_that_moved_over_0.15_angstrom": {"Al16": [0.57, 9.0, 3.67], "Al19": [2.62, 5.94, 8.78], "O72": [2.27, 6.18, 10.63], "O93": [3.94, 5.06, 9.96]}}, {"charge": "0", "unpaired_electrons": 0, "lowest_of_the_charges_tried_at_fermi_levels": "above 0.81 eV and below 5.26 eV", "formation_energy_in_r2scan_ev": 0.21, "bonds_of_the_added_Zr": "O at 1.98, O at 2.04, O at 2.08, O at 2.09, O at 2.14, O at 2.27 Å", "unpaired_electrons_tried_in_either_method": [0], "starts": {"HSE06": 1, "r²SCAN": 8}, "largest_force_ev_per_angstrom": 0.014}, {"charge": "−1", "unpaired_electrons": 1, "carriers": "on or beside the defect", "lowest_of_the_charges_tried_at_fermi_levels": "above 5.26 eV", "formation_energy_in_r2scan_ev": 4.52, "correction_included_in_hse06_ev": 0.22, "bonds_of_the_added_Zr": "O at 2.03, O at 2.11, O at 2.11, O at 2.12, O at 2.18, O at 2.29 Å", "atoms_with_most_spin": [{"atom": "Zr112", "spin": 0.38}, {"atom": "Hf29", "spin": 0.31, "from_the_added_atom_angstrom": 2.9, "bonds": "O at 2.01, O at 2.08, O at 2.09, O at 2.22, O at 2.23, O at 2.37, O at 2.58, O at 2.70 Å"}], "unpaired_electrons_tried_in_either_method": [1], "starts": {"HSE06": 1, "r²SCAN": 7}, "largest_force_ev_per_angstrom": 0.013, "relaxed_positions_of_atoms_that_moved_over_0.15_angstrom": {"Hf29": [7.38, 8.42, 7.13], "Hf30": [4.84, 6.77, 10.71], "O72": [2.0, 6.3, 10.55], "O89": [6.11, 7.27, 8.77], "O97": [5.21, 9.8, 6.28]}}]}